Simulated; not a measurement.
{"formula": "AcFeSbO6", "space_group": "P-31c", "property": "band gap", "method": {"name": "HSE06, without phonons or spin–orbit coupling, but for the values that name the coupling", "program": "dft", "known_error": "In our tests on 44 magnetic insulators of 3d metals, HSE06 missed the measured gap, mostly an edge of absorption, by 0.7 eV on average, and was usually too wide."}, "notes": ["The least direct gap is taken within one spin.", "HSE06 can hold up moments and open a false gap in a compound that is really a metal, as many with one d electron or a mixed valence are.", "That is with the moments along c, and is only an estimate, since a magnet's band edges may be other states in the two methods.", "The remaining notes are on the crystal's structure and ground state.", "r²SCAN+U can choose the wrong magnetic order, or give one to a crystal that really has none."], "caution": "The crystal's structure or ground state is in some doubt; see the notes after the results.", "values": {"band_gap_eV": 1.46, "gap_type": "indirect", "valence_top_at": "Γ", "conduction_bottom_at": "M", "least_direct_gap_eV": 1.54, "least_direct_gap_at": "M", "band_gap_with_spin_orbit_eV": 1.45, "sizes_of_the_largest_moments_within_atomic_spheres_μB": {"Fe": 3.37, "O": 0.11}}, "structure": {"cell": {"a": 5.207, "c": 10.797}, "sites": [["Fe", "2c", "1/3", "2/3", 0.25], ["Ac", "2b", 0, 0, 0], ["Sb", "2d", "2/3", "1/3", 0.25], ["O", "12i", 0.0044, 0.3826, 0.1474]], "relaxed_in": "r²SCAN+U (U = 2.5 eV on Fe)", "starting_structure": "a calculated one from the Alexandria database"}, "ground_state": {"method": "r²SCAN+U", "program": "dft", "energy_above_hull_meV_per_atom": 37, "band_gap_eV": 0.32, "band_gap_with_spin_orbit_eV": 0.31, "magnetic_order": "ferromagnetic"}, "notes_on_the_results": {"notes": ["Both edges belong to the majority spin.", "The gap with spin–orbit coupling is HSE06's, less the 0.01 eV that the coupling takes from the gap in r²SCAN+U on this structure.", "The coupling changes the ground state's gap by at most a third, and on average narrows its direct gaps by under a third of the least one, so the bands are taken not to be inverted by it.", "The remaining notes are on the crystal's structure and ground state.", "A distortion to a lower symmetry strains the crystal by up to 2.7% and shifts atoms by up to 0.10 Å, which is averaged out in the structure that is given."]}, "run_times": {"this_property": ["HSE06 single point with band energies (18 atoms, 30 k-points, bands at 4 k-points, spin-polarised): 68 s on 32 vCPUs (Intel Xeon)."]}}